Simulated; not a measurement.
{"material": "amorphous SiO₂/largely crystalline HfO₂ with an oxide layer of 50% P and 50% V, at 10.9×10¹⁴ cations/cm²", "family": "thinner and thicker dipole layers between amorphous silica and largely crystalline hafnia", "design": {"dopant": "P", "codopant": "V", "share": 50, "cations": 12}, "added_cations_1e14_per_cm2": {"P": 5.44, "V": 5.44}, "method": "Learned potentials made this structure. NEP89 quenched the two films, and PET-MAD relaxed them, and then, with every mass set to 25 u, melted the middle of the stack at 5000 K, held it at 3200 K for 4.5 ps, cooled it to 1400 K in 9 ps and then to 100 K, and relaxed it. r²SCAN at 500 eV (PAW, Γ point, dipole correction) then relaxed it for up to 12 steps, towards 0.12 eV/Å. Atoms tagged 0 stayed where the potentials put them, and those tagged 2 moved as one body. The undoped stacks' and crystalline oxides' values were calculated beforehand in the DFT code, with the same PAW files. A threshold shift is the vacuum step of a blank, which is the same stack with a layer of HfO₂, less this stack's. In trials with P alone, at eight cations a cell, no chain of bonds joined the silica to the hafnia in 3 of 16 cells. The shift of such a cell is that of two separate faces with the oxide between them, and not of a bonded gate stack. The blank's layer has as many cations as this one. What HSE06 adds to the blank is taken from a blank with eight. No cell was tested for whether bonds still join the silica to the hafnia.", "check_against_measurements": "At this dose the method failed its check. With La, Al and Y, mean shifts from the blank were 0.37 V off, where predicting no shift gives 0.29, though the three came out in the measured order. From the stack with no layer, which wasn't the check's zero, they were 0.20 V off. The measured values were interpolated or scaled from other doses, and the other elements and quantities are unchecked at this one. No measured shift was compared for P. No measured shift was compared for V.", "limits": "There is no silicon channel, gate metal or fixed charge, and the layer was put at the interface by hand. The potentials have no explicit long-range electrostatics. PET-MAD's energies favour large dipoles more than r²SCAN's do, so it probably exaggerates differences between layers. The slab's free faces can set its gap. The melt's height is fixed by an assumed volume for each oxide, which the added thickness mostly repeats.", "note": "This is one small glass. Its step scatters from glass to glass by 0.6 to 1.2 V, depending on the layer, so only the mean of many is a prediction. A state's shares are as the DFT code divides it among the atoms, and another division would give other shares.", "zero_of_the_shifts": "The blank only adds HfO₂ to HfO₂, which should shift nothing, yet its vacuum step lies 0.41 ± 0.05 V from that of the stack with no layer, for an unknown cause. So the zero of these shifts is unsure by about that much, and those from the blank were mostly more negative than the measured ones.", "r2SCAN": {"vacuum_step_hafnia_less_silica_eV": -0.147, "slab_gap_eV": 1.04, "highest_filled_state_shares": {"O": 0.94, "Si": 0.0, "Hf": 0.06, "V": 0.0, "P": 0.0}, "lowest_empty_state_shares": {"O": 0.26, "Si": 0.0, "Hf": 0.0, "V": 0.73, "P": 0.01}, "threshold_shift_V": -1.526, "largest_force_left_eV_per_angstrom": 0.097, "dopants": {"P": {"effective_coordination_number": 3.94, "oxygen_bond_angstrom": 1.537, "share_of_its_oxygens_on_Si": 0.04, "share_of_its_oxygens_on_Hf": 0.5}, "V": {"effective_coordination_number": 3.83, "oxygen_bond_angstrom": 1.724, "share_of_its_oxygens_on_Si": 0.12, "share_of_its_oxygens_on_Hf": 0.29}}, "Si_O_Si_bridges": 46, "oxygens_on_one_Si": 4, "O_O_bonds": 0}, "structure_from_the_learned_potentials": {"cell_angstrom": [10.5, 10.5, 32.0], "elements": "O O O O O Si Si O Si Si Si Si O O O O O O Si O O O Si O Si Si O Si Si O O O O O O Si O O O O Si O O O O Si Si Si O O O Si Si Si O O O O O O O Si O O O Si O O Si Si O O Hf O O O Hf Hf O O O O Hf O O Hf O O Hf O Hf O O O Hf O O O O O Hf Hf O O O O O O O Hf O O O O O O O Hf Hf Hf Hf O O O O O Hf O O Hf Hf O O Hf Hf O O Hf Hf O Hf Hf O O O O O O O V P V P O V O O V O O O O P O O P O O O O O V O O O O O P O O O O O P O V", "tags": "000111011101001011000011101100111010001100010100101011000010011110001111122112112121112111222211122221122222211211121122211122222212112112111221111111111111111111111111111111111111111111", "positions_angstrom": [[0.65, 7.372, 8.642], [7.923, 1.244, 8.871], [8.606, 9.774, 5.858], [2.708, 3.334, 12.413], [2.97, 9.589, 10.475], [8.031, 6.424, 9.98], [7.054, 9.508, 6.301], [6.777, 6.013, 10.948], [8.18, 2.805, 9.201], [6.091, 4.529, 10.962], [3.577, 5.791, 7.233], [3.856, 8.529, 11.313], [9.646, 9.429, 8.166], [1.666, 3.479, 5.306], [8.868, 7.801, 10.146], [0.365, 2.667, 7.404], [0.308, 4.229, 12.171], [4.122, 7.258, 10.337], [6.63, 6.561, 7.036], [2.725, 1.775, 6.928], [2.504, 6.864, 6.634], [7.392, 6.573, 8.481], [2.528, 1.738, 12.486], [1.532, 1.105, 11.38], [7.069, 2.705, 12.838], [6.426, 0.661, 8.608], [5.556, 0.648, 9.972], [9.508, 3.954, 11.283], [10.016, 9.482, 6.598], [9.395, 3.806, 5.533], [9.548, 2.857, 10.077], [9.112, 5.292, 10.438], [5.194, 9.357, 11.781], [0.58, 0.2, 6.415], [6.619, 1.233, 12.292], [1.262, 1.297, 7.417], [8.175, 3.65, 7.846], [7.003, 2.709, 5.607], [6.934, 3.46, 10.059], [4.604, 4.663, 10.401], [0.353, 3.848, 6.258], [1.536, 0.612, 8.846], [5.041, 6.431, 7.325], [4.014, 1.139, 12.243], [3.737, 4.37, 6.487], [3.155, 6.894, 13.81], [5.783, 1.675, 5.916], [3.136, 2.977, 5.922], [8.492, 3.294, 12.372], [4.432, 2.27, 5.189], [1.657, 0.612, 18.659], [7.929, 3.869, 6.26], [3.476, 5.78, 10.124], [1.599, 10.419, 10.288], [6.676, 9.743, 7.874], [6.801, 7.912, 6.131], [5.627, 1.62, 7.551], [6.175, 0.134, 5.474], [4.735, 6.355, 13.849], [0.434, 5.36, 6.874], [0.163, 8.031, 6.181], [10.131, 8.453, 9.363], [0.391, 9.361, 10.461], [5.994, 3.85, 12.443], [3.068, 7.987, 12.622], [0.928, 6.899, 7.087], [2.892, 5.455, 8.664], [7.207, 5.324, 6.149], [5.348, 0.477, 11.577], [1.832, 4.688, 12.363], [2.22, 5.591, 11.094], [2.182, 5.62, 13.64], [8.62, 0.378, 22.689], [1.499, 0.104, 24.798], [10.243, 8.21, 26.808], [3.573, 6.68, 19.235], [5.32, 5.904, 18.588], [3.246, 1.521, 25.281], [1.967, 7.386, 21.202], [9.044, 5.646, 21.299], [6.748, 0.151, 26.753], [0.656, 0.545, 16.444], [10.244, 6.77, 25.284], [7.662, 9.432, 17.572], [4.543, 7.755, 21.2], [6.237, 1.119, 21.165], [4.995, 7.884, 24.994], [3.374, 6.293, 23.287], [1.386, 8.816, 22.903], [6.062, 4.607, 22.709], [4.996, 9.357, 26.383], [8.506, 5.356, 24.799], [3.245, 0.152, 26.754], [8.492, 7.882, 24.997], [1.417, 2.318, 22.484], [1.646, 0.082, 21.858], [1.984, 4.285, 22.471], [6.742, 8.21, 26.811], [4.995, 2.636, 24.991], [6.747, 5.4, 26.753], [4.996, 4.107, 26.382], [8.797, 3.46, 20.487], [1.97, 2.294, 20.537], [10.248, 5.401, 26.758], [3.246, 5.402, 26.756], [3.246, 8.212, 26.809], [8.506, 0.104, 24.799], [1.498, 5.354, 24.799], [10.248, 0.15, 26.756], [1.313, 3.307, 18.908], [10.245, 1.429, 23.235], [8.496, 2.633, 24.996], [3.284, 2.265, 23.222], [6.319, 5.673, 20.364], [10.493, 6.999, 22.992], [1.495, 7.882, 24.998], [4.848, 9.616, 17.545], [0.624, 5.472, 21.65], [3.244, 6.772, 25.283], [6.743, 6.771, 25.284], [1.496, 9.357, 26.384], [9.979, 6.439, 14.641], [1.123, 5.006, 19.772], [3.258, 8.934, 23.276], [5.0, 0.108, 24.798], [10.247, 2.96, 26.806], [8.496, 9.356, 26.383], [6.744, 2.961, 26.807], [1.498, 2.633, 24.994], [1.498, 4.106, 26.383], [8.53, 7.514, 21.984], [3.248, 2.96, 26.808], [6.794, 7.44, 23.058], [3.932, 4.443, 23.137], [6.745, 1.523, 25.283], [10.306, 3.531, 21.726], [4.338, 4.302, 21.068], [8.499, 4.106, 26.383], [5.2, 8.849, 22.782], [6.992, 9.727, 21.859], [2.92, 0.463, 20.393], [10.247, 1.52, 25.282], [4.997, 5.357, 24.797], [4.473, 1.834, 19.651], [8.386, 4.57, 18.691], [2.149, 9.18, 17.176], [9.882, 2.661, 18.97], [0.312, 4.105, 17.185], [0.466, 9.593, 14.15], [9.188, 3.803, 17.425], [7.921, 1.602, 15.404], [0.415, 0.553, 14.69], [8.915, 6.301, 15.624], [8.395, 2.291, 16.686], [3.579, 9.044, 16.095], [9.689, 9.203, 22.397], [8.566, 8.035, 19.945], [8.273, 8.029, 18.268], [3.089, 3.01, 17.896], [6.536, 0.494, 19.123], [2.993, 9.051, 19.721], [5.322, 3.912, 18.434], [5.857, 4.497, 21.224], [6.798, 1.442, 23.1], [6.96, 0.505, 15.799], [4.508, 2.617, 18.304], [7.165, 2.601, 14.482], [6.8, 7.164, 18.215], [5.201, 5.882, 16.527], [8.388, 1.494, 21.006], [5.352, 8.367, 15.499], [6.197, 0.113, 17.556], [7.503, 6.778, 15.027], [10.338, 9.348, 18.186], [5.196, 1.744, 17.247], [9.151, 7.084, 16.967], [8.554, 4.834, 16.06], [3.257, 7.699, 20.366], [2.906, 7.617, 15.237], [1.685, 1.483, 13.886], [6.656, 3.247, 20.727], [9.141, 1.114, 14.582], [3.478, 10.276, 15.146], [0.999, 10.11, 17.697], [4.577, 0.037, 21.541], [5.748, 6.791, 15.218]]}, "structure_after_r2SCAN": {"cell_angstrom": [10.5, 10.5, 32.0], "elements": "O O O O O Si Si O Si Si Si Si O O O O O O Si O O O Si O Si Si O Si Si O O O O O O Si O O O O Si O O O O Si Si Si O O O Si Si Si O O O O O O O Si O O O Si O O Si Si O O Hf O O O Hf Hf O O O O Hf O O Hf O O Hf O Hf O O O Hf O O O O O Hf Hf O O O O O O O Hf O O O O O O O Hf Hf Hf Hf O O O O O Hf O O Hf Hf O O Hf Hf O O Hf Hf O Hf Hf O O O O O O O V P V P O V O O V O O O O P O O P O O O O O V O O O O O P O O O O O P O V", "tags": "000111011101001011000011101100111010001100010100101011000010011110001111122112112121112111222211122221122222211211121122211122222212112112111221111111111111111111111111111111111111111111", "positions_angstrom": [[0.65, 7.372, 8.642], [7.923, 1.244, 8.871], [8.606, 9.774, 5.858], [2.723, 3.322, 12.401], [2.99, 9.574, 10.458], [8.042, 6.418, 9.977], [7.054, 9.508, 6.301], [6.808, 5.994, 10.964], [8.192, 2.803, 9.2], [6.119, 4.511, 10.981], [3.577, 5.791, 7.233], [3.892, 8.517, 11.287], [9.646, 9.429, 8.166], [1.666, 3.479, 5.306], [8.875, 7.796, 10.142], [0.365, 2.667, 7.404], [0.336, 4.244, 12.154], [4.158, 7.252, 10.3], [6.63, 6.561, 7.036], [2.725, 1.775, 6.928], [2.504, 6.864, 6.634], [7.392, 6.573, 8.481], [2.575, 1.725, 12.49], [1.571, 1.087, 11.391], [7.13, 2.672, 12.845], [6.426, 0.661, 8.608], [5.563, 0.654, 9.97], [9.543, 3.954, 11.264], [10.016, 9.482, 6.598], [9.395, 3.806, 5.533], [9.572, 2.86, 10.054], [9.131, 5.285, 10.413], [5.23, 9.345, 11.755], [0.58, 0.2, 6.415], [6.666, 1.208, 12.288], [1.262, 1.297, 7.417], [8.175, 3.65, 7.846], [7.003, 2.709, 5.607], [6.952, 3.451, 10.061], [4.636, 4.655, 10.405], [0.353, 3.848, 6.258], [1.536, 0.612, 8.846], [5.041, 6.431, 7.325], [4.06, 1.133, 12.243], [3.737, 4.37, 6.487], [3.25, 6.861, 13.788], [5.783, 1.675, 5.916], [3.136, 2.977, 5.922], [8.536, 3.274, 12.348], [4.432, 2.27, 5.189], [1.828, 0.527, 18.648], [7.929, 3.869, 6.26], [3.506, 5.771, 10.119], [1.62, 10.412, 10.287], [6.676, 9.743, 7.874], [6.801, 7.912, 6.131], [5.627, 1.62, 7.551], [6.175, 0.134, 5.474], [4.813, 6.284, 13.783], [0.434, 5.36, 6.874], [0.163, 8.031, 6.181], [10.137, 8.455, 9.365], [0.406, 9.359, 10.458], [6.046, 3.818, 12.459], [3.128, 7.954, 12.597], [0.928, 6.899, 7.087], [2.892, 5.455, 8.664], [7.207, 5.324, 6.149], [5.386, 0.466, 11.576], [1.863, 4.688, 12.367], [2.261, 5.585, 11.097], [2.242, 5.608, 13.642], [8.805, 0.253, 22.665], [1.686, -0.054, 24.775], [10.43, 8.052, 26.786], [3.752, 6.582, 19.236], [5.481, 5.819, 18.57], [3.433, 1.363, 25.259], [2.152, 7.287, 21.184], [9.258, 5.533, 21.278], [6.935, -0.007, 26.73], [0.815, 0.439, 16.438], [10.431, 6.612, 25.262], [7.863, 9.361, 17.55], [4.734, 7.667, 21.188], [6.418, 1.032, 21.177], [5.182, 7.726, 24.972], [3.553, 6.153, 23.249], [1.574, 8.718, 22.928], [6.266, 4.553, 22.669], [5.183, 9.199, 26.36], [8.694, 5.198, 24.776], [3.432, -0.006, 26.732], [8.679, 7.724, 24.974], [1.6, 2.194, 22.489], [1.855, -0.034, 21.855], [2.189, 4.148, 22.438], [6.929, 8.052, 26.788], [5.182, 2.478, 24.968], [6.934, 5.242, 26.731], [5.183, 3.949, 26.359], [9.004, 3.37, 20.5], [2.161, 2.186, 20.532], [10.435, 5.243, 26.736], [3.433, 5.244, 26.733], [3.433, 8.054, 26.786], [8.694, -0.054, 24.776], [1.685, 5.196, 24.776], [10.435, -0.008, 26.733], [1.508, 3.175, 18.905], [10.432, 1.281, 23.213], [8.683, 2.475, 24.973], [3.48, 2.13, 23.188], [6.518, 5.594, 20.319], [10.679, 6.881, 22.987], [1.682, 7.724, 24.975], [5.045, 9.483, 17.502], [0.844, 5.364, 21.658], [3.431, 6.614, 25.261], [6.93, 6.613, 25.262], [1.683, 9.199, 26.361], [10.049, 6.347, 14.528], [1.32, 4.861, 19.776], [3.448, 8.804, 23.255], [5.187, -0.05, 24.775], [10.434, 2.802, 26.783], [8.683, 9.198, 26.361], [6.931, 2.803, 26.785], [1.685, 2.475, 24.972], [1.685, 3.948, 26.36], [8.73, 7.39, 21.965], [3.435, 2.802, 26.785], [6.995, 7.348, 23.03], [4.13, 4.319, 23.107], [6.932, 1.365, 25.26], [10.49, 3.419, 21.75], [4.543, 4.21, 21.029], [8.686, 3.948, 26.36], [5.396, 8.752, 22.789], [7.169, 9.642, 21.816], [3.119, 0.359, 20.402], [10.434, 1.362, 25.259], [5.184, 5.199, 24.774], [4.676, 1.764, 19.648], [8.648, 4.538, 18.683], [2.364, 9.118, 17.161], [10.055, 2.556, 18.951], [0.524, 4.005, 17.171], [0.593, 9.537, 14.131], [9.403, 3.709, 17.435], [8.062, 1.543, 15.398], [0.538, 0.486, 14.703], [9.027, 6.167, 15.554], [8.532, 2.218, 16.683], [3.785, 9.001, 16.074], [9.867, 9.08, 22.344], [8.749, 7.897, 19.892], [8.439, 7.925, 18.226], [3.295, 2.922, 17.892], [6.68, 0.366, 19.116], [3.184, 8.959, 19.709], [5.542, 3.823, 18.391], [6.057, 4.422, 21.189], [6.978, 1.326, 23.09], [7.126, 0.416, 15.773], [4.715, 2.531, 18.296], [7.288, 2.54, 14.481], [6.939, 7.098, 18.174], [5.262, 5.846, 16.502], [8.575, 1.412, 21.006], [5.533, 8.296, 15.413], [6.382, 0.013, 17.543], [7.58, 6.562, 14.966], [10.548, 9.206, 18.157], [5.389, 1.634, 17.245], [9.252, 6.993, 16.867], [8.752, 4.706, 16.03], [3.444, 7.61, 20.365], [3.065, 7.599, 15.21], [1.796, 1.439, 13.912], [6.861, 3.171, 20.707], [9.287, 1.076, 14.57], [3.683, 10.249, 15.14], [1.194, 10.008, 17.695], [4.758, -0.055, 21.545], [5.84, 6.693, 15.166]]}, "run_times": ["melt and quench of 2 cells with the learned potential PET-MAD, 64 runs (186 atoms): 2,482 to 6,458 s each on 4 vCPUs (AMD EPYC, Intel Xeon).", "r²SCAN relaxation, 127 runs (186 atoms): 178 to 1,046 s each on 16 vCPUs (AMD EPYC, Intel Xeon).", "HSE06 single point, 4 runs (186 atoms): 775 to 1,343 s each on 16 vCPUs (AMD EPYC, Intel Xeon)."]}